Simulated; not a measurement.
{"formula": "Ni5VO4(BO3)2", "space_group": "Pmc2_1", "property": "a calculation that gave no result", "of": {"calculation": "a hybrid functional", "settings": {"hybrid": "HSE06"}}, "method": {"name": "a hybrid functional, for the crystal as relaxed in r²SCAN+U (U = 2.4 eV on Ni and 1 eV on V)", "program": "dft"}, "notes": ["The remaining notes are on the crystal's structure and ground state.", "r²SCAN+U can choose the wrong magnetic order, or give one to a crystal that really has none."], "caution": "The crystal's structure or ground state is in some doubt; see the notes after the results.", "structure": {"cell": {"a": 2.981, "b": 9.166, "c": 12.245}, "sites": [["Ni", "2a", 0, 0.2432, 0], ["Ni", "2a", 0, 0.2452, 0.2778], ["Ni", "2a", 0, 0.2457, 0.5641], ["Ni", "2b", 0.5, 0.0099, 0.1663], ["Ni", "2b", 0.5, 0.2431, 0.7792], ["V", "2b", 0.5, 0.4913, 0.3948], ["B", "2b", 0.5, 0.0276, 0.42], ["B", "2b", 0.5, 0.4783, 0.1412], ["O", "2a", 0, 0.1346, 0.7031], ["O", "2a", 0, 0.143, 0.1369], ["O", "2a", 0, 0.3656, 0.424], ["O", "2a", 0, 0.3714, 0.8594], ["O", "2b", 0.5, 0.1038, 0.323], ["O", "2b", 0.5, 0.1026, 0.517], ["O", "2b", 0.5, 0.1237, 0.921], ["O", "2b", 0.5, 0.3726, 0.6399], ["O", "2b", 0.5, 0.4034, 0.043], ["O", "2b", 0.5, 0.402, 0.2391]], "relaxed_in": "r²SCAN+U (U = 2.4 eV on Ni and 1 eV on V)", "starting_structure": "a calculated one from the Materials Project"}, "ground_state": {"method": "r²SCAN+U", "program": "dft", "energy_above_hull_meV_per_atom": 24, "magnetic_order": "antiferromagnetic", "kind_of_order_is_decided_in_this_method": false}, "notes_on_the_results": {"notes": ["It could not be settled whether the bands cross in HSE06.", "The remaining notes are on the crystal's structure and ground state.", "The magnetic order is undecided, since the lowest states are too close to rank with confidence.", "The crystal comes out as a metal with its U, which suits insulators: a U favours moments, and an order of charges or orbitals that would open a gap can be missed."]}, "run_times": {"this_calculation": ["HSE06 single point with band energies, 2 runs (72 atoms, 10 k-points, bands at 3 k-points, spin-polarised): 3.0 to 3.7 min each on 32 vCPUs (AMD EPYC).", "PBEsol+U single point, 2 runs (72 atoms, 6 k-points, spin-polarised): 41 to 44 s each on 4 vCPUs (AMD EPYC).", "PBEsol+U search for the lowest filling of the orbitals (72 atoms, 6 k-points, spin-polarised, light settings): 6.2 min on 16 vCPUs (AMD EPYC).", "Together these used 5.3 vCPU-hours."]}}